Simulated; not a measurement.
{"formula": "Sr2Zn2AsP2", "space_group": "C2/m", "property": "Bader charges", "method": {"name": "r²SCAN, with Bader's analysis of the density", "program": "our DFT code", "known_error": "In our tests on over 100 crystals, our DFT code's and VASP's mean charges of an element differed by 0.01 e in the median, and by about 0.3 e at most, in perchlorates, where our DFT code's match a calculation with all the electrons."}, "notes": ["Sites are numbered by element in the order of the structure's list, and are given only where an element's atoms differ by 0.05 e or more.", "A Bader charge is not an oxidation state: in a salt it's usually smaller, and in an alloy it also counts how the atoms share the space.", "Our own script averages the atoms' charges, and gives any maximum of the density on a bond between two like atoms of a non-metal or metalloid to those atoms."], "caution": "The crystal's structure or ground state is in some doubt; see the notes after the results.", "values": {"mean_charges_e": {"Sr": 1.43, "Zn": 0.56, "As": -1.2, "P": -1.39}, "charges_of_unlike_sites_e": {"Zn1": 0.6, "Zn2": 0.52, "P1": -1.35, "P2": -1.43}, "mean_basin_volumes_Å3": {"Sr": 18.9, "Zn": 14.9, "As": 32.0, "P": 29.5}}, "structure": {"cell": {"a": 15.97, "b": 4.178, "c": 11.759, "beta": 126.03}, "sites": [["Sr", "4i", 0.1114, 0, 0.4521], ["Sr", "4i", 0.2346, 0, 0.8399], ["Zn", "4i", 0.0891, 0, 0.1488], ["Zn", "4i", 0.4629, 0, 0.1802], ["As", "4i", 0.4256, 0, 0.3737], ["P", "4i", 0.107, 0, 0.9571], ["P", "4i", 0.3525, 0, 0.7114]], "relaxed_in": "r²SCAN", "starting_structure": "a calculated one, made by putting other elements into a structure from the Materials Project or the Crystallography Open Database and relaxing it with the learned potential PET-OMat"}, "ground_state": {"method": "r²SCAN", "program": "our DFT code", "energy_above_hull_meV_per_atom": 13, "magnetic_order": "none"}, "notes_on_the_results": {"notes": ["The remaining notes are on the crystal's structure and ground state.", "In r²SCAN, a gap as narrow as this crystal's is often half the real one, or less."]}, "run_times": {"this_property": ["Our DFT code, r²SCAN single point with Bader charges (14 atoms, 135 k-points): 12 s on 16 vCPUs (AMD EPYC)."]}}